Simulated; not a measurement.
{"step": "SiH2Cl2* → SiH2Cl* + Cl*", "covered_by": "Si*, 18 in the cell, or 16.1 a nm²", "face": "CoSi₂(111)", "about": "Part of a network of reactions for the thermal atomic layer deposition of CoSi2 on itself. The slab was cut from the crystal at rev-vdW-DF2's lattice (a = 5.349 Å), and is 10.7 Å thick, with its lowest 50% of atoms held and Si outermost. In rev-vdW-DF2 it had the lowest surface energy of 18 endings of 9 low-index faces that aren't polar, each in its smallest cell, at chemical potentials midway between those of the film's equilibria with its two neighbouring solids. In rev-vdW-DF2's tests of this slab with Cl, CO and an adatom, a finer k-mesh than the energies' moved an energy of adsorption by up to 0.02 eV (1.6%), a wider cell (where the site was the same) by 0.01 eV (1.2%), and more held layers by 0.09 eV (7.5%), where the percentages are of those energies' mean size.", "method": "Plane-wave PAW DFT in our DFT code. rev-vdW-DF2 made the structures and vibrations, from starts that learned potentials proposed, and r²SCAN+rVV10, optB88-vdW and RPBE are single points on those structures. optB88-vdW is close kin to rev-vdW-DF2, so their agreement shows little. RPBE has no dispersion, so it binds large fragments too weakly, to the slab and to each other. A star marks what is adsorbed. Energies are electronic, with no zero-point energy unless they say so. PET-MAD ran with D3 dispersion. The slab is Co36Si72, with its lowest 54 atoms held, in a cell of 1.12 nm² by 32.5 Å, with a dipole correction. Its k-mesh is 2×2 shifted for structures and 3×3 shifted for energies, which are extrapolated from a Gaussian smearing of 0.2 eV. Each energy had a search for lower electronic states. rev-vdW-DF2's also tested for a magnet, and the other methods have spin only where it found one. In a bond or a structure the slab's atoms are marked (s) and the layer's (l), and z is from the slab's highest atom under the layer alone. Atoms count as bonded within 1.22 times the sum of their covalent radii plus 0.1 Å, and hollows of different stacking aren't told apart. Wavenumbers are with the slab held still, so by the reduced mass the stretch of a bond to one of its atoms is too low, by up to about half where that atom is much the lighter. The layer is held still too, so the stretch of a heavy atom's bond to one of its light atoms can be several times too low. The layer serves as the surface. Its atoms stay near their places in the lowest arrangement found in which all touch the slab, and none of the slab's moves by over about 1.8 Å. Each energy is taken against that layer alone. Whatever the equation names is added to the whole layer. Whether such a layer would form, or last at a process's temperature, isn't tested here. Each reactant and product is at its lowest found, in a cell of its own with the whole layer. But SiH2Cl2* was sought by landing the free molecule, so a lower form may lie behind a barrier. A path may pass through such a form, and the values still count from the given one.", "the_layer_alone_in_rev-vdW-DF2": {"copies_by_their_bonds": {"Si to 1 Si": 9, "Si to 1 Co and 3 Si": 9}, "contacts_of_bonding_length_between_copies": {"Si–Si": 27}}, "search": "The learned potential PET-MAD began 18 scans and 40 guesses with the bonds half made, and refined the lowest. DFT tried 2 of its lowest paths, and a lower one may exist. Moves between sites are taken to be faster than the step.", "known_errors": ["Against 15 barriers of small molecules on Ru, Rh, Ir and NiAl, derived from measurements (three are those of functionals that match molecular beams, one of them RPBE), the mean absolute error was 0.41 eV (46% of the mean size) in rev-vdW-DF2, 0.50 (55%) in r²SCAN+rVV10, 0.35 (39%) in optB88-vdW and 0.16 (18%) in RPBE. On average rev-vdW-DF2 put the 7 from the gas 0.56 eV (77%) too low, the 5 splittings on the surface 0.29 eV (31%) too low and the 3 recombinations 0.28 eV (22%) too high. In rev-vdW-DF2, 29 differences between them of over 0.2 eV (0.87 on average) were 58% off, and 86% had the right sign. So rev-vdW-DF2 missed our pass mark (0.2 eV and 25%, with differences under 50% off and 85% right in sign). RPBE met it. Trends between faces are barely tested. No measured case had a halogen, a precursor or a large ligand, or was on Mo or a silicide.", "That check is of clean faces. Among spectators only two values were checked, water's binding among O on Ru and CO's barrier to burning among O on Rh (with 0.44 of a layer, against the measured 0.5), and the mean absolute error was 0.18 eV (20% of the mean size) in rev-vdW-DF2, 0.33 (37%) in r²SCAN+rVV10, 0.18 (21%) in optB88-vdW and 0.27 (30%) in RPBE. These are too few for a pass.", "A lower arrangement may exist. A fragment that is no step's reactant has seldom had such a start.", "Of 161 random states and tops on covered faces, a search twice as long from another seed found one lower by over 0.1 eV for 29 (18%), by 1.12 eV at most, and only a higher one for 25. It found one for 1 of the 2 that had none.", "In 14 random cases with no spin in the narrower cells, VASP's r²SCAN+rVV10 gave the saddles' heights over their two ends within 0.008 eV of this program's on average (1.0% of their mean size), and 0.04 eV at worst."], "outcome": "The top is a saddle that was converged on DFT's forces, with a negative curvature along its mode. DFT relaxations from its two sides gave the structures before and after it. Those could stop at 0.05 eV/Å, so either may be a shelf and no true minimum.", "top_above_the_reactants_eV": {"covered": {"rev-vdW-DF2": 0.69, "r²SCAN+rVV10": 0.79, "optB88-vdW": 0.72, "RPBE": 0.98, "range": "0.29 eV, 36% of their mean size (0.10 eV without RPBE)"}, "clean": {"rev-vdW-DF2": 0.79, "r²SCAN+rVV10": 0.86, "optB88-vdW": 0.88, "RPBE": 1.01}}, "top_above_the_free_molecule_eV": {"covered": {"rev-vdW-DF2": 0.36, "r²SCAN+rVV10": 0.45, "optB88-vdW": 0.3, "RPBE": 1.17, "range": "0.87 eV, 153% of their mean size (0.15 eV without RPBE)", "signs": "agree"}, "clean": {"rev-vdW-DF2": 0.44, "r²SCAN+rVV10": 0.49, "optB88-vdW": 0.43, "RPBE": 1.19}}, "top_above_the_products_eV": {"covered": {"rev-vdW-DF2": 1.53, "r²SCAN+rVV10": 1.81, "optB88-vdW": 1.56, "RPBE": 1.65, "range": "0.28 eV, 17% of their mean size (0.28 eV without RPBE)"}, "clean": {"rev-vdW-DF2": 1.54, "r²SCAN+rVV10": 1.83, "optB88-vdW": 1.47, "RPBE": 1.41}}, "reaction_energy_eV": {"covered": {"rev-vdW-DF2": -0.84, "r²SCAN+rVV10": -1.02, "optB88-vdW": -0.84, "RPBE": -0.67, "range": "0.35 eV, 42% of their mean size (0.18 eV without RPBE)", "signs": "agree"}, "clean": {"rev-vdW-DF2": -0.74, "r²SCAN+rVV10": -0.97, "optB88-vdW": -0.59, "RPBE": -0.4}}, "rise_of_the_top_from_the_clean_face_eV": {"rev-vdW-DF2": -0.08, "r²SCAN+rVV10": -0.04, "optB88-vdW": -0.13, "RPBE": -0.02, "range": "0.11 eV, of values near zero (0.09 eV without RPBE)", "signs": "too near zero to tell"}, "rates": {"about": "By transition-state theory, at kT/h over the highest in free energy of the top and the two sides, with no tunnelling, diffusion or count of equivalent paths. Where two fragments meet, a constant is per site, and is to be multiplied by both coverages. The adsorbate's atoms vibrate harmonically on a rigid slab, with imaginary modes and those under 50 cm⁻¹ raised to that, which understates the entropy of what is loosely bound. They leave out the layer's own vibrations and the entropy of its arrangements.", "°C": [200, 300, 400], "forward": {"rev-vdW-DF2_zero_point_change_to_the_top_eV": -0.03, "rev-vdW-DF2_prefactor_over_the_top_at_300_°C_per_s": "1.0e+12", "log10_rate_constant_per_s": {"rev-vdW-DF2": [5.0, 6.2, 7.1], "r²SCAN+rVV10": [3.9, 5.3, 6.3], "optB88-vdW": [4.7, 6.0, 6.9], "RPBE": [1.8, 3.6, 4.9], "range": [3.2, 2.6, 2.2], "range_without_RPBE": [1.1, 0.9, 0.8]}}, "backward": {"rev-vdW-DF2_zero_point_change_to_the_top_eV": -0.01, "rev-vdW-DF2_prefactor_over_the_top_at_300_°C_per_s": "2.7e+12", "log10_rate_constant_per_s": {"rev-vdW-DF2": [-3.8, -0.9, 1.1], "r²SCAN+rVV10": [-6.8, -3.4, -1.0], "optB88-vdW": [-4.1, -1.2, 0.8], "RPBE": [-5.1, -2.0, 0.1], "range": [3.0, 2.5, 2.1], "range_without_RPBE": [3.0, 2.5, 2.1]}}, "from_the_gas": {"about": "Of an ideal gas that is trapped at every collision, and then either leaves or takes this step, on 15 sites a nm².", "collisions_per_site_and_s_at_10_Pa": [8000.0, 7300.0, 6700.0], "log10_chance_per_collision": {"rev-vdW-DF2": [-7.7, -6.9, -6.3], "r²SCAN+rVV10": [-8.7, -7.7, -7.0], "optB88-vdW": [-7.2, -6.4, -5.9], "RPBE": [-16.4, -14.0, -12.3], "range": [9.2, 7.6, 6.4], "range_without_RPBE": [1.5, 1.3, 1.1]}}}, "in_rev-vdW-DF2": {"apart": {"SiH2Cl2*": "no bond to the slab", "Cl*": "Cl to 1 Si", "SiH2Cl*": "Si to 1 Si"}, "along_the_path": {"before": {"eV_against_the_top_on_the_structures_mesh": -0.66, "parting_Cl1–Si2_Å": 2.06, "bonded": "no bond to the slab"}, "top": {"eV_against_the_top_on_the_structures_mesh": 0.0, "parting_Cl1–Si2_Å": 2.22, "bonded": "Si to 1 Si"}, "after": {"eV_against_the_top_on_the_structures_mesh": -1.5, "parting_Cl1–Si2_Å": 3.68, "bonded": "Cl to 1 Si; Si to 1 Si"}}, "at_the_top": {"bonds_to_the_slab_Å": {"Si2–Si(l)": [2.56]}, "own_bonds_Å": {"Cl1–Si2": 2.22, "Si2–H3": 1.49, "Si2–H4": 1.49, "Si2–Cl5": 2.21}, "bader_charge_e": -0.33, "bader_charges_e": {"Cl1": -0.71, "Si2": 2.34, "H3": -0.63, "H4": -0.62, "Cl5": -0.71}, "work_function_eV": {"the_layer_alone": 5.13, "with_it": 5.53}, "wavenumbers_cm-1": "122i 27 38 49 91 111 176 311 363 467 684 889 920 2121 2145", "structure_Å": "Cl1 0.00 0.00 5.01; Si2 0.44 -2.16 5.23; H3 -0.87 -2.89 5.22; H4 0.84 -1.92 6.64; Cl5 2.04 -3.68 5.04; Si(l) 0.54 -2.12 2.67"}}, "notes": ["SiH2Cl2* is taken as it lands from the gas, with no full bond from its Si to the slab. A form with one may be much lower, and may be the one in which it lands on another face.", "The two faces' tops are bound in unlike ways, so their difference includes a change of path.", "In RPBE the reactant lies above the free molecule at this structure, so barriers and rates from that state mean little there."], "run_times": ["a search for a fragment's layers with the learned potential PET-MAD (134 atoms): 4,875 s on 16 vCPUs (AMD EPYC).", "anneals by molecular dynamics, and relaxations with a learned potential, and not DFT (126 atoms): 145 s on one shared H100.", "relaxations with a learned potential, and not DFT (126 atoms): 2 s on one shared H100.", "rev-vdW-DF2 relaxation of a slab in our DFT code, 2 runs (126 atoms): 55 to 87 s each on 16 vCPUs (AMD EPYC).", "rev-vdW-DF2 single point on a slab in our DFT code, with a search for lower electronic states, 4 runs (126 to 131 atoms): 41 to 482 s each on 16 vCPUs (AMD EPYC).", "a search for a fragment's poses with the learned potential PET-MAD (131 atoms): 866 s on 16 vCPUs (AMD EPYC).", "a search for a step's saddles with the learned potential PET-MAD (131 atoms): 2,140 s on 16 vCPUs (AMD EPYC).", "rev-vdW-DF2 search for a saddle and its ends in our DFT code, with the learned potential PET-MAD choosing the steps (131 atoms): 926 s on 16 vCPUs (Intel Xeon).", "r²SCAN+rVV10 single point on a slab in our DFT code, with a search for lower electronic states, 2 runs (126 to 131 atoms): 258 to 470 s each on 16 vCPUs (AMD EPYC, Intel Xeon).", "optB88-vdW single point on a slab in our DFT code, with a search for lower electronic states, 2 runs (126 to 131 atoms): 83 to 89 s each on 16 vCPUs (AMD EPYC, Intel Xeon).", "RPBE single point on a slab in our DFT code, with a search for lower electronic states, 2 runs (126 to 131 atoms): 46 to 68 s each on 16 vCPUs (AMD EPYC).", "rev-vdW-DF2 force constants of an adsorbate by finite differences in our DFT code (131 atoms): 683 s on 16 vCPUs (AMD EPYC)."]}